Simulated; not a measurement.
{"material": "amorphous La₆₀Al₂₁Hf₁₉ oxide", "family": "amorphous high-κ oxides", "design": {"base": "La", "second": "Al", "second_percent": 21, "third": "Hf", "third_percent": 19, "fourth": null, "fourth_percent": 0, "nitrogen": 0}, "nominal_atomic_percent": {"Al": 8.09, "Hf": 7.32, "La": 23.12, "O": 61.46}, "method": "One cell of this glass, which learned potentials quenched from the melt and DFT then relaxed. One cell's values scatter about the glass's. Springs kept the hot anions from pairing. So fast a quench leaves more disorder than a real glass has, and the composition may really crystallise or unmix. VASP then calculated the cells in r²SCAN+rVV10 at one k-point, without spin. A cell counts as relaxed if no force is over 0.15 eV/Å. A learned potential proposes how the ions follow a strain or a field, and directions in which it slides are pinned. That can leave one cell's modulus a fifth too high. The moduli are Voigt's averages, an upper bound. Neighbours are counted within 1.32 times the cation's usual distance to its three nearest anions, and their means are over the cations. The mean bond length averages each kind of bond's median. The formation energy is from the elements' crystals and molecules, whose runs had their own cutoff and k-meshes, with no correction. The electrons' responses are plain r²SCAN's. The spectrum is of independent electrons on a finer mesh, with the empty bands raised by HSE06's shift. Tauc's line is fitted where α is 30,000 to 200,000 per cm, and no gap is given where it ends well below the cells' lowest transitions. The index is at 633 nm, from ε∞ in a finite field, with that spectrum's dispersion.", "check_against_measurements": {"summary": "Against measurements on dense films and bulk glasses of oxides and oxynitrides, this method's mean error, and its root-mean-square error in a change, were: density 1% low and 5% (45 cases); Young's modulus 18% low and 21% (29 cases); index 1% high and 3% (34 cases); dielectric constant κ 3% low and 37% (76 cases); Tauc gap 13% low and 23% (31 cases, and 1 with no value). Over amorphous materials of all sorts, they were 1% high and 2% for 50 bond lengths, and 1% high and 13% for 53 coordination numbers. No formation energy or thermal conductivity was compared.", "properties": {"density": {"bar": "met", "least_change_taken_as_resolved": "12%"}, "Young's modulus": {"bar": "missed, with an error in a change of 21% (23% among films), against a bar of 11% and 64% for predicting no change", "least_change_taken_as_resolved": "26%"}, "refractive index": {"bar": "missed, with an error in a change of 4.1% among films, against a bar of 3.5% and 19% for predicting no change", "least_change_taken_as_resolved": "7%"}, "dielectric constant κ": {"bar": "missed, with an error in a change of 37% (45% among films), against a bar of 15% and 90% for predicting no change", "least_change_taken_as_resolved": "57%"}, "Tauc gap": {"bar": "missed, with an error in a change of 23%, against a bar of 9% and 39% for predicting no change", "least_change_taken_as_resolved": "26%"}, "mean bond length": {"bar": "missed, with an error in a change of 2.7% among films, against a bar of 2% and 22% for predicting no change", "least_change_taken_as_resolved": "4%"}, "mean coordination number": {"bar": "missed, with an error in a change of 13% (15% among films), against a bar of 10% and 69% for predicting no change", "least_change_taken_as_resolved": "17%"}}}, "known_limit": "In the comparison with measurements, five of nine films with much La or Zr had a calculated κ of 1.6 to 1.8 times the measured one, though two of LaLuO₃ had a third too little. So a rise in κ that comes from adding either may not be real.", "atoms_in_the_cell": {"Al": 8, "Hf": 8, "La": 22, "O": 61}, "density_g_per_cm3": 6.364, "youngs_modulus_gpa": 99.278, "mean_coordination": 6.184, "mean_bond_length_angstrom": 2.306, "formation_energy_ev_per_atom": -3.644, "static_dielectric_constant": 18.949, "refractive_index": 1.995, "tauc_gap_ev": 5.407, "bulk_modulus_gpa": 87.021, "shear_modulus_gpa": 37.896, "electronic_dielectric_constant": 3.871, "hse06_gap_between_levels_at_gamma_ev": 4.939, "failures": [], "structure_from_the_learned_potential": {"cubic_cell_side_angstrom": 11.469, "positions_angstrom": {"Al": [[5.111, 5.6, 4.091], [4.575, 1.989, 7.395], [2.099, 5.898, 5.088], [9.951, 2.802, 8.77], [1.935, 11.358, 9.839], [10.315, 8.595, 1.634], [7.643, 5.128, 8.898], [5.404, 10.417, 5.091]], "Hf": [[7.876, 4.908, 5.293], [1.104, 2.878, 0.258], [1.706, 9.008, 0.083], [6.349, 2.218, 4.252], [9.346, 2.51, 1.35], [4.638, 3.759, 10.44], [10.326, 9.793, 4.945], [10.646, 4.988, 6.847]], "La": [[2.845, 5.637, 1.439], [0.685, 0.072, 2.459], [7.632, 7.937, 7.324], [7.407, 7.969, 3.725], [7.924, 11.141, 2.357], [10.681, 5.707, 10.54], [2.942, 2.555, 4.523], [1.324, 11.296, 6.505], [4.702, 5.694, 7.195], [4.966, 9.079, 1.032], [2.788, 8.881, 3.923], [1.654, 2.946, 8.502], [8.067, 8.465, 10.796], [10.179, 2.089, 4.828], [7.936, 0.003, 6.971], [3.911, 0.91, 1.138], [4.608, 9.74, 8.464], [1.152, 7.94, 7.933], [6.744, 0.465, 10.318], [6.865, 5.324, 1.365], [10.621, 5.466, 2.839], [10.212, 11.427, 10.272]], "O": [[7.949, 2.003, 2.789], [6.954, 7.754, 1.289], [6.634, 0.238, 4.726], [6.004, 11.215, 1.064], [11.068, 1.546, 0.666], [0.547, 4.775, 0.884], [2.674, 7.224, 6.105], [11.215, 3.186, 10.013], [0.752, 10.723, 11.034], [5.519, 9.413, 3.61], [6.17, 6.463, 5.262], [0.143, 5.868, 8.355], [0.696, 0.712, 8.705], [4.789, 4.49, 0.846], [0.715, 7.838, 10.314], [3.157, 7.673, 0.549], [5.33, 7.535, 8.167], [8.498, 0.939, 0.318], [8.882, 1.447, 8.896], [1.026, 1.355, 4.59], [2.61, 4.17, 10.674], [9.422, 9.833, 0.715], [6.384, 4.736, 10.064], [6.048, 9.556, 10.37], [9.735, 8.564, 3.303], [10.027, 11.393, 3.429], [4.209, 3.484, 8.389], [4.666, 1.825, 3.19], [11.263, 9.006, 6.587], [10.877, 2.98, 7.252], [6.232, 4.267, 3.804], [10.136, 0.029, 6.111], [8.444, 9.297, 5.539], [2.079, 2.293, 1.915], [8.317, 6.712, 9.369], [9.941, 7.04, 0.9], [2.863, 1.657, 6.942], [5.193, 1.989, 10.925], [3.648, 4.983, 4.868], [0.868, 10.037, 4.356], [3.279, 10.348, 10.761], [9.214, 4.376, 8.666], [8.428, 10.048, 8.89], [0.556, 8.949, 1.703], [1.025, 4.829, 5.944], [3.656, 10.48, 5.431], [2.902, 10.359, 2.071], [8.912, 4.279, 0.661], [8.256, 5.829, 3.412], [2.248, 10.085, 8.411], [4.786, 6.582, 2.725], [1.538, 6.339, 3.486], [10.592, 3.127, 2.767], [7.883, 2.872, 5.53], [6.113, 9.813, 6.623], [6.921, 5.097, 7.289], [5.086, 2.538, 5.819], [9.906, 4.455, 4.981], [5.539, 0.729, 8.17], [2.294, 1.545, 10.578], [9.079, 6.291, 6.394]]}}, "structure_relaxed_by_dft": {"cubic_cell_side_angstrom": 11.398, "positions_angstrom": {"Al": [[5.05, 5.622, 4.011], [4.544, 2.013, 7.342], [2.058, 5.833, 5.068], [9.902, 2.759, 8.718], [1.941, 11.338, 9.791], [10.276, 8.497, 1.646], [7.609, 5.089, 8.853], [5.388, 10.374, 5.058]], "Hf": [[7.828, 4.894, 5.268], [1.097, 2.869, 0.261], [1.719, 8.985, 0.095], [6.284, 2.252, 4.213], [9.277, 2.474, 1.323], [4.604, 3.768, 10.411], [10.265, 9.702, 4.929], [10.581, 4.938, 6.821]], "La": [[2.794, 5.647, 1.409], [0.648, 0.043, 2.43], [7.564, 7.897, 7.297], [7.384, 7.911, 3.696], [7.801, 11.074, 2.388], [10.615, 5.666, 10.476], [2.889, 2.566, 4.474], [1.3, 11.244, 6.473], [4.646, 5.63, 7.118], [4.944, 8.943, 1.006], [2.77, 8.777, 3.908], [1.642, 3.029, 8.433], [8.06, 8.418, 10.744], [10.112, 2.074, 4.792], [7.893, 0.025, 6.932], [3.874, 0.867, 1.111], [4.556, 9.678, 8.406], [1.146, 7.877, 7.929], [6.688, 0.452, 10.256], [6.893, 5.261, 1.305], [10.575, 5.461, 2.852], [10.175, 11.326, 10.211]], "O": [[7.865, 2.022, 2.766], [6.936, 7.672, 1.288], [6.6, 0.286, 4.74], [5.952, 11.109, 1.04], [10.995, 1.523, 0.659], [0.549, 4.761, 0.895], [2.628, 7.144, 6.098], [11.137, 3.17, 9.973], [0.808, 10.739, 11.07], [5.589, 9.437, 3.551], [6.134, 6.431, 5.2], [0.294, 5.704, 8.312], [0.657, 0.717, 8.694], [4.752, 4.521, 0.88], [0.591, 7.883, 10.261], [3.154, 7.579, 0.32], [5.252, 7.466, 8.103], [8.437, 0.891, 0.331], [8.807, 1.428, 8.87], [0.997, 1.332, 4.543], [2.575, 4.195, 10.614], [9.411, 9.757, 0.755], [6.363, 4.706, 10.034], [6.025, 9.454, 10.273], [9.732, 8.42, 3.322], [9.937, 11.285, 3.413], [4.188, 3.486, 8.36], [4.615, 1.755, 3.183], [11.187, 8.922, 6.571], [10.819, 2.925, 7.2], [6.15, 4.278, 3.705], [10.096, 0.023, 6.085], [8.374, 9.253, 5.491], [2.063, 2.265, 1.915], [8.32, 6.645, 9.348], [9.845, 6.959, 0.907], [2.836, 1.668, 6.911], [5.194, 2.016, 10.918], [3.601, 4.964, 4.769], [0.867, 9.949, 4.337], [3.312, 10.371, 10.666], [9.177, 4.34, 8.564], [8.413, 9.954, 8.834], [0.592, 8.8, 1.715], [1.048, 4.686, 5.895], [3.641, 10.399, 5.394], [2.868, 10.159, 1.969], [8.852, 4.209, 0.544], [8.211, 5.762, 3.371], [2.198, 10.022, 8.396], [4.61, 6.723, 2.756], [1.469, 6.317, 3.491], [10.519, 3.113, 2.734], [7.82, 2.871, 5.507], [6.079, 9.752, 6.587], [6.887, 5.093, 7.248], [5.037, 2.628, 5.784], [9.856, 4.435, 4.965], [5.517, 0.751, 8.097], [2.315, 1.605, 10.492], [9.042, 6.277, 6.36]]}}, "run_times": ["melt and quench on the learned potential PET-MAD-S 1.6 (with VASP's single points, to correct its pressure), 6 runs (96 to 101 atoms): 5,032 to 9,600 s each on 4 vCPUs (AMD EPYC, Intel Xeon).", "r²SCAN+rVV10 relaxation in VASP, 6 runs (96 to 101 atoms): 751 to 2,439 s each on 16 vCPUs (AMD EPYC, Intel Xeon).", "r²SCAN response to a field in VASP, 4 runs (96 to 101 atoms): 2,713 to 3,928 s each on 16 vCPUs (AMD EPYC).", "r²SCAN+rVV10 force constants in VASP, 4 runs (96 to 101 atoms): 1,055 to 1,913 s each on 16 vCPUs (AMD EPYC, Intel Xeon).", "r²SCAN+rVV10 elastic constants in VASP, with no result: 2,189 s on 16 vCPUs (AMD EPYC).", "HSE06 levels in VASP, 4 runs (96 to 101 atoms): 355 to 635 s each on 16 vCPUs (AMD EPYC).", "r²SCAN optical spectrum in VASP, 4 runs (96 to 101 atoms): 1,140 to 1,448 s each on 16 vCPUs (AMD EPYC, Intel Xeon).", "r²SCAN+rVV10 elastic constants in VASP, 5 runs (96 to 101 atoms): 1,337 to 2,913 s each on 16 vCPUs (AMD EPYC, Intel Xeon)."]}